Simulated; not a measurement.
{"material": "amorphous Zr₆₄Ti₁₇Al₁₂W₇", "family": "amorphous metals", "design": {"base": "Zr", "second": "Ti", "second_percent": 17, "third": "Al", "third_percent": 12, "fourth": "W", "fourth_percent": 7}, "nominal_atomic_percent": {"Al": 12.0, "Ti": 17.0, "W": 7.0, "Zr": 64.0}, "method": "One cell of this glass, which learned potentials quenched from the melt and DFT then relaxed. One cell's values scatter about the glass's. So fast a quench leaves more disorder than a real glass has, and the composition may really crystallise or unmix. VASP then calculated the cells in r²SCAN at one k-point, without spin. A cell counts as relaxed if no force is over 0.15 eV/Å. For the moduli, our DFT code relaxed the atoms of this cell further, to a tolerance of 0.01 eV/Å, in r²SCAN at one k-point, at VASP's volume and with spin treated as in VASP. No atom moved by more than 0.05 Å. Our DFT code then relaxed the atoms again under each of six strains, at ±1%. A cell gives no moduli if an atom then moves by over 0.15 Å. One k-point is coarse for a metal, so a finer mesh could move the moduli either way. The moduli are Voigt's averages, an upper bound. Neighbours are counted within the mean of their solid-angle shells, and their means are over the atoms. The mean bond length averages each kind of bond's median. The formation energy is from the elements' crystals and molecules, whose runs had their own cutoff and k-meshes, with no correction.", "check_against_measurements": {"summary": "Against measurements on amorphous metals, this method's mean error, and its root-mean-square error in a change, were: density 3% high and 9% (31 cases); Young's modulus 9% low and 17% (58 cases, and 2 with no value). Over amorphous materials of all sorts, they were 1% high and 2% for 50 bond lengths, and 1% high and 13% for 53 coordination numbers. No formation energy or thermal conductivity was compared. Magnetisations were compared almost only for alloys rich in Fe, Co and Ni. The spins start parallel, so a dilute alloy can keep a moment here and really be no ferromagnet, as Co₄₅Y₅₅ did, with 0.12 T. Moduli for which DFT relaxed the atoms under strain, as here, weren't compared with measurements. In those that were, a learned potential proposed how the atoms shift, which relaxes them less fully, and so gives stiffer values. So this record's method is probably further below measured moduli, on average, than that comparison shows.", "properties": {"density": {"bar": "missed, with an error in a change of 9%, against a bar of 5.5% and 80% for predicting no change", "least_change_taken_as_resolved": "10%"}, "Young's modulus": {"bar": "unchecked", "least_change_taken_as_resolved": "22%"}}}, "atoms_in_the_cell": {"Al": 12, "Ti": 17, "W": 7, "Zr": 64}, "density_g_per_cm3": 6.589, "youngs_modulus_gpa": 68.005, "mean_coordination": 12.44, "mean_bond_length_angstrom": 3.096, "formation_energy_ev_per_atom": 0.026, "bulk_modulus_gpa": 99.422, "shear_modulus_gpa": 24.533, "failures": [], "structure_from_the_learned_potential": {"cubic_cell_side_angstrom": 12.788, "positions_angstrom": {"Al": [[11.954, 11.441, 9.075], [2.75, 11.19, 11.263], [1.885, 1.48, 2.991], [10.708, 3.668, 6.482], [3.144, 9.881, 8.863], [3.851, 11.537, 6.861], [10.083, 12.604, 10.719], [4.313, 7.126, 8.419], [12.062, 1.242, 9.436], [10.933, 11.984, 0.748], [2.259, 12.253, 1.133], [4.77, 8.536, 3.367]], "Ti": [[1.481, 6.744, 0.696], [10.9, 1.963, 12.038], [2.691, 2.009, 0.466], [5.3, 12.722, 4.863], [0.588, 5.953, 10.783], [8.479, 2.317, 10.943], [2.354, 5.726, 6.606], [12.476, 1.491, 1.407], [6.159, 7.232, 11.344], [6.102, 10.944, 2.762], [11.972, 7.637, 12.515], [12.424, 5.56, 7.748], [5.919, 7.567, 5.814], [7.453, 0.636, 2.973], [8.911, 3.103, 0.881], [10.832, 6.854, 10.192], [10.184, 0.903, 2.809]], "W": [[5.769, 10.145, 5.312], [7.325, 3.364, 2.731], [4.68, 12.164, 9.498], [12.345, 1.871, 4.283], [9.82, 6.045, 7.847], [9.225, 11.223, 2.748], [6.474, 8.026, 1.168]], "Zr": [[5.984, 1.807, 9.833], [7.906, 8.684, 3.484], [1.751, 0.416, 5.632], [1.738, 12.601, 8.739], [11.062, 4.902, 12.675], [8.539, 8.576, 6.521], [10.87, 3.871, 9.521], [3.984, 1.81, 7.528], [5.804, 2.512, 0.079], [0.596, 9.408, 10.411], [10.524, 6.614, 5.098], [9.412, 1.221, 8.329], [5.845, 5.704, 3.559], [8.941, 1.778, 5.28], [8.239, 0.396, 0.218], [12.662, 11.935, 3.254], [1.455, 8.914, 3.013], [3.018, 7.648, 11.084], [5.156, 4.796, 6.826], [0.674, 2.701, 7.405], [0.249, 12.614, 11.676], [6.697, 5.169, 0.468], [2.973, 3.205, 5.07], [3.949, 3.866, 2.257], [6.586, 0.122, 7.37], [3.169, 1.522, 10.66], [5.434, 4.76, 10.081], [3.21, 4.547, 12.045], [0.649, 3.013, 11.232], [11.255, 8.699, 7.95], [1.372, 7.667, 8.391], [10.628, 3.783, 3.262], [7.394, 11.865, 10.257], [9.008, 7.486, 12.682], [6.052, 9.788, 8.036], [10.882, 9.912, 4.918], [6.042, 2.7, 4.959], [3.827, 9.703, 0.879], [11.569, 0.128, 6.427], [3.356, 8.645, 5.973], [8.097, 5.152, 5.469], [4.647, 0.912, 2.447], [3.256, 11.133, 3.715], [0.466, 7.663, 5.566], [8.417, 5.18, 10.746], [9.345, 11.112, 8.027], [8.873, 5.861, 2.423], [7.158, 6.595, 8.38], [0.622, 10.031, 0.514], [2.72, 6.261, 3.79], [0.325, 4.564, 4.817], [5.08, 12.385, 12.507], [4.183, 6.76, 1.067], [8.189, 11.544, 5.193], [7.818, 10.271, 0.365], [10.735, 9.222, 1.926], [12.072, 6.571, 2.565], [0.808, 10.465, 6.638], [0.877, 4.019, 1.703], [5.354, 9.791, 11.047], [2.582, 4.494, 9.047], [7.881, 3.555, 7.95], [8.465, 8.777, 9.815], [10.644, 9.931, 11.368]]}}, "structure_relaxed_by_dft": {"cubic_cell_side_angstrom": 12.77, "positions_angstrom": {"Al": [[11.972, 11.332, 9.102], [2.735, 11.151, 11.315], [1.799, 1.568, 2.961], [10.735, 3.69, 6.424], [3.185, 9.84, 8.938], [3.862, 11.5, 6.893], [10.055, 12.497, 10.738], [4.37, 7.097, 8.438], [12.052, 1.172, 9.395], [10.862, 11.99, 0.722], [2.23, 12.228, 1.242], [4.764, 8.48, 3.384]], "Ti": [[1.575, 6.694, 0.741], [10.882, 1.966, 11.932], [2.7, 1.969, 0.447], [5.273, 12.687, 4.879], [0.612, 5.928, 10.71], [8.442, 2.505, 10.918], [2.397, 5.657, 6.576], [12.314, 1.542, 1.454], [6.224, 7.285, 11.199], [6.016, 10.9, 2.725], [11.967, 7.599, 12.593], [12.451, 5.552, 7.696], [5.98, 7.536, 5.803], [7.353, 0.619, 2.976], [8.953, 3.103, 0.848], [11.061, 6.871, 10.089], [10.058, 0.917, 2.776]], "W": [[5.786, 10.129, 5.31], [7.39, 3.324, 2.748], [4.661, 12.085, 9.534], [12.316, 1.922, 4.312], [9.885, 6.077, 7.804], [9.152, 11.2, 2.693], [6.415, 8.109, 1.093]], "Zr": [[5.932, 1.855, 9.833], [7.849, 8.697, 3.483], [1.753, 0.407, 5.618], [1.742, 12.523, 8.719], [11.019, 4.868, 12.586], [8.529, 8.683, 6.512], [10.921, 3.861, 9.454], [3.98, 1.855, 7.495], [5.788, 2.528, 0.154], [0.638, 9.299, 10.47], [10.499, 6.717, 5.042], [9.365, 1.218, 8.368], [5.772, 5.666, 3.571], [8.904, 1.778, 5.303], [8.156, 0.469, 0.207], [12.536, 11.984, 3.279], [1.291, 8.915, 3.161], [3.051, 7.513, 11.062], [5.249, 4.77, 6.868], [0.712, 2.679, 7.363], [0.266, 12.582, 11.678], [6.775, 5.191, 0.383], [2.991, 3.196, 5.024], [3.87, 3.884, 2.2], [6.592, 0.108, 7.383], [3.132, 1.483, 10.669], [5.534, 4.788, 10.093], [3.221, 4.484, 11.947], [0.625, 2.971, 11.141], [11.245, 8.722, 7.886], [1.391, 7.716, 8.359], [10.529, 3.768, 3.257], [7.326, 11.839, 10.266], [8.963, 7.527, 12.679], [6.031, 9.742, 8.121], [10.872, 9.893, 4.855], [6.026, 2.685, 4.959], [3.614, 9.548, 0.922], [11.538, 0.116, 6.451], [3.4, 8.605, 6.026], [8.095, 5.122, 5.403], [4.554, 0.95, 2.57], [3.215, 11.015, 3.756], [0.442, 7.634, 5.659], [8.532, 5.353, 10.661], [9.329, 11.15, 8.007], [8.831, 5.914, 2.433], [7.219, 6.566, 8.24], [0.57, 10.038, 0.61], [2.713, 6.27, 3.746], [0.349, 4.605, 4.702], [4.995, 12.393, 12.573], [4.257, 6.634, 1.083], [8.173, 11.581, 5.147], [7.876, 10.316, 0.365], [10.675, 9.193, 1.912], [11.993, 6.534, 2.53], [0.831, 10.439, 6.506], [0.794, 3.997, 1.574], [5.363, 9.776, 11.212], [2.65, 4.484, 9.024], [7.892, 3.512, 7.949], [8.548, 8.726, 9.742], [10.683, 9.835, 11.341]]}}, "run_times": ["tight r²SCAN relaxation in our DFT code, 6 runs (100 atoms): 32 to 212 s each on 16 vCPUs (AMD EPYC, Intel Xeon).", "r²SCAN relaxations in our DFT code at a strain of each sign, 22 runs (100 atoms): 62 to 205 s each on 16 vCPUs (AMD EPYC, Intel Xeon)."]}